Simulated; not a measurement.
{"formula": "PtIn8O8", "space_group": "Fm-3m", "property": "relaxed structure and formation energy", "method": {"name": "r²SCAN", "program": "dft", "known_error": "On oxides and halides in our tests, it missed measured formation enthalpies by 0.07 eV per atom and volumes by 1% on average. Its competing phases and elements may have used one too. Put on one zero, their energies agreed within 0.13 meV per atom in nine of ten, but about one magnetic run in fifty ended in another state."}, "notes": ["A learned potential took the relaxation's first steps, and DFT finished it. No distortion of lower symmetry was looked for, except any that an order of spins or orbitals brings, so the crystal may be unstable against one.", "The values with spin–orbit coupling rest on a further run, with no atom moved. All the others leave it out.", "The hull is built from a list of measured and predicted phases of these elements, in the same method. Most of those were relaxed by a learned potential and then loosely by DFT, which in a few left the potential's cell as it was.", "In our tests the cohesive energies of 22 transition metals missed by 0.4 eV per atom on average, and a compound carries its elements' errors in proportion.", "A label such as In1 counts that element's sites, in the structure's order.", "The formation energy is relative to fcc Pt, tetragonal In and O₂ molecules.", "Our list of phases has no other structure of this formula, so none was compared.", "The gap of an oxide of Zn, Cd, In or tetravalent Sn in r²SCAN is often half the real one."], "values": {"formation_energy_eV_per_atom": -1.572, "energy_above_hull_meV_per_atom": 0, "cohesive_energy_eV_per_atom": 4.37, "band_gap_eV": 1.17, "gap_is_direct": true, "least_direct_gap_eV": 1.17, "density_g_per_cm3": 7.64, "volume_Å3_per_atom": 15.87, "magnetic_order": "none", "formation_energy_with_spin_orbit_eV_per_atom": -1.568, "band_gap_with_spin_orbit_eV": 1.07, "least_direct_gap_with_spin_orbit_eV": 1.07, "dimensions_of_bonding": 3, "is_polar": false, "nearest_neighbours_Å": {"In–O": 2.07, "Pt–In": 2.62}, "neighbours": {"Pt": "6 In at 2.62 Å [octahedron]", "In1": "4 O at 2.07 Å [InO₄ tetrahedron]", "In2": "4 O at 2.25 Å and 1 Pt at 2.62 Å [InO₄, all to one side, with angles of 75 and 119°]", "O": "4 In (1 at 2.07 and 3 at 2.25 Å)"}, "shortest_distances_of_other_pairs_Å": {"In–In": 3.54}, "lowest_mixture_of_other_formulas": [{"formula": "In2O3", "space_group": "Ia-3", "share_of_atoms": 0.588, "formation_energy_eV_per_atom": -1.851, "structure_is_from": "the Materials Project"}, {"formula": "InO", "space_group": "I4/mmm", "share_of_atoms": 0.235, "formation_energy_eV_per_atom": -1.547, "structure_is_from": "Alexandria"}, {"formula": "PtIn2", "space_group": "Fm-3m", "share_of_atoms": 0.176, "formation_energy_eV_per_atom": -0.608, "structure_is_from": "the Materials Project"}], "energy_above_that_mixture_meV_per_atom": -12}, "structure": {"cell": {"a": 10.257}, "sites": [["Pt", "4a", 0, 0, 0], ["In", "8c", 0.25, 0.25, 0.25], ["In", "24e", 0.2559, 0, 0], ["O", "32f", 0.3662, 0.3662, 0.3662]], "relaxed_in": "r²SCAN", "before_relaxation": {"source": "a guess, made by putting other elements into another crystal's structure, and relaxing or resizing it with learned potentials", "space_group": "Fm-3m", "cell": {"a": 10.263}, "sites": [["Pt", "4a", 0, 0, 0], ["In", "8c", 0.25, 0.25, 0.25], ["In", "24e", 0.2556, 0, 0], ["O", "32f", 0.3662, 0.3662, 0.3662]]}}, "notes_on_the_results": {"notes": ["Through its 4 O, In1 shares corners with 12 In (In–O–In 114°). Through its 4 O, In2 shares edges with 4 In, and corners with 4 In (In–O–In 114°). That count leaves out Pt.", "The relaxed crystal is itself among the listed phases, one built by analogy with a form of PtIn₆Ga₂O₈.", "No moments survive from a start with parallel spins.", "The band gap is direct, at Γ. The valence bands are as high at a point near k = (0.26, 0, 0), to within 0.01 eV. Here k is in the reciprocal axes of the conventional cell."]}, "run_times": {"relaxation_and_ground_state": ["The learned potential PET-MAD, first guess at the structure, which DFT may not use (17 atoms): 13 s on 4 vCPUs (AMD EPYC).", "r²SCAN single point, 3 runs (17 atoms): from 5 s (3×3×3 k-mesh) to 9 s (4×4×4 k-mesh, spin-polarised) on 4 vCPUs (AMD EPYC), summing to 22 s.", "r²SCAN relaxation (17 atoms, 4×4×4 k-mesh, 5 steps): 9 s on 4 vCPUs (AMD EPYC).", "r²SCAN single point with band energies, 2 runs (17 atoms, 4×4×4 k-mesh): 9 s (bands at 8 k-points) and 11 s (bands at 21 k-points) on 4 vCPUs (AMD EPYC).", "r²SCAN+SOC single point with band energies (17 atoms, 3×3×3 k-mesh, bands at 7 k-points): 12 s on 16 vCPUs (AMD EPYC).", "Together these used 7.5 vCPU-minutes."]}}